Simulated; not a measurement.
{"formula": "Pb4Zr3TiO12", "space_group": "Cm", "property": "orbital make-up of the electronic states", "method": {"name": "r²SCAN, with Löwdin's projections of the states", "program": "our DFT code", "known_error": "In our tests on 61 crystals, our DFT code and VASP agreed within 0.05 eV on a centre and 1 point on a share nine times in ten, but another choice of orbitals often changes a share by 10 to 60% of itself, and typically moves a centre by 0.1 eV, or by 0.3 for an early metal's d and 0.7 for a metal's p."}, "notes": ["Our DFT code projects the states on free atoms' orbitals, made orthogonal by Löwdin's method, and our own script averages over energy, so counts and shares are approximate.", "A shell's centre is the mean energy of the middle 80% of its filled states, over all its element's atoms, and its marks are the means around their 10% and 90% points. Its count includes its share of the bonds, so a formally empty shell has one too.", "What a shell has below the lowest energy that is counted, as in the 2s bands of N, O and F, is left out, so its count can be short.", "Energies are from the valence-band top, and states are counted down to −12 eV, or −17 for Pb 6s. A shell may have gaps between its marks, so its centre is a mean and needn't be a level. Weight in a distant band can pull a mark far out, and the centre too.", "The shares of the highest filled and the lowest empty state are means over any states that are degenerate with them. Those within 0.3 eV can differ, since a flatter band nearby can outweigh that state.", "The rest of the states lies in shells that aren't named, such as most elements' outer s, or in no orbital, as between the atoms. Most metals' empty p shells aren't projected on, so their neighbours' counts and shares take in part of that weight.", "These states are calculated without spin–orbit coupling, which would split Pb 6p.", "The remaining notes are on the crystal's structure and ground state.", "In a wide-gap oxide of Ti, V, Nb, Ta, Mo or W, the gap in r²SCAN is typically 0 to 15% below the measured edge of absorption, by our tests.", "With spin–orbit coupling a gap in r²SCAN is usually too narrow, so it needn't be nearer the real one than the gap without."], "values": {"filled_shells": {"Pb 6s": {"electrons_per_atom": 1.8, "centre_eV": -5.44, "lower_mark_eV": -7.1, "upper_mark_eV": -0.7}, "Pb 6p": {"electrons_per_atom": 0.9, "centre_eV": -2.84, "lower_mark_eV": -4.2, "upper_mark_eV": -0.9}, "Zr 4d": {"electrons_per_atom": 1.8, "centre_eV": -3.22, "lower_mark_eV": -5.3, "upper_mark_eV": -1.5}, "Ti 3d": {"electrons_per_atom": 2.0, "centre_eV": -3.05, "lower_mark_eV": -4.7, "upper_mark_eV": -1.5}, "O 2p": {"electrons_per_atom": 4.9, "centre_eV": -2.18, "lower_mark_eV": -4.2, "upper_mark_eV": -0.7}}, "shares_within_0.3_eV_of_the_valence_band_top_percent": {"O 2p": 73, "Pb 6s": 20, "Pb 6p": 4, "Zr 4d": 1, "Ti 3d": 1, "the rest": 2}, "shares_within_0.3_eV_of_the_conduction_band_bottom_percent": {"Ti 3d": 68, "Pb 6p": 10, "O 2p": 10, "Zr 4d": 8, "the rest": 4}, "shares_of_the_highest_filled_state_percent": {"O 2p": 71, "Pb 6s": 22, "Pb 6p": 4, "the rest": 2}, "shares_of_the_lowest_empty_state_percent": {"Pb 6p": 56, "Ti 3d": 17, "Zr 4d": 5, "O 2p": 5, "the rest": 17}}, "structure": {"cell": {"a": 11.717, "b": 11.62, "c": 4.187, "beta": 91.04}, "sites": [["Pb", "2a", 0, 0, 0], ["Pb", "2a", 0.4882, 0, 0.0007], ["Pb", "4b", 0.2388, 0.2431, 0.9941], ["Zr", "2a", 0.7169, 0, 0.5518], ["Zr", "4b", 0.4684, 0.2524, 0.5506], ["Ti", "2a", 0.2217, 0, 0.5313], ["O", "2a", 0.2031, 0, 0.1003], ["O", "2a", 0.697, 0, 0.0725], ["O", "4b", 0.0772, 0.3811, 0.5991], ["O", "4b", 0.085, 0.1171, 0.6028], ["O", "4b", 0.324, 0.1224, 0.5955], ["O", "4b", 0.3277, 0.3656, 0.5997], ["O", "4b", 0.4475, 0.2468, 0.0699]], "relaxed_in": "r²SCAN", "starting_structure": "a calculated one from the Open Quantum Materials Database"}, "ground_state": {"method": "r²SCAN", "program": "our DFT code", "energy_above_hull_meV_per_atom": 34, "magnetic_order": "none"}, "run_times": {"this_property": ["Our DFT code, r²SCAN single point with density of states (20 atoms, 54 k-points, 637-point k-mesh for the density of states): 63 s on 16 vCPUs (AMD EPYC)."]}}